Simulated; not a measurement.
{"material": "amorphous Al₇₄Hf₂₆ oxide", "family": "amorphous high-κ oxides", "design": {"base": "Al", "second": "Hf", "second_percent": 26, "third": null, "third_percent": 0, "fourth": null, "fourth_percent": 0, "nitrogen": 0}, "nominal_atomic_percent": {"Al": 28.14, "Hf": 9.89, "O": 61.98}, "method": "The learned potential PET-MAD-S 1.6 cooled 6 melts of about 100 atoms (starting temperature 3600 to 4300 K) at 80 to 96 K/ps, with its pressure corrected to DFT's, to 45% of their starting temperature, and then to 300 K in a few ps. r²SCAN+rVV10 then relaxed each glass's atoms and volume at 0 K. Springs kept the hot anions from pairing. So fast a quench leaves more disorder than a real glass has, and the composition may really crystallise or unmix. VASP then calculated the cells in r²SCAN+rVV10 at one k-point, without spin. A cell counts as relaxed if no force is over 0.15 eV/Å. A learned potential proposes how the ions follow a strain or a field, and directions in which it slides are pinned. That can leave one cell's modulus a fifth too high. The moduli are Voigt's averages, an upper bound. Neighbours are counted within 1.32 times the cation's usual distance to its three nearest anions, and their means are over the cations. The mean bond length averages each kind of bond's median. The formation energy is from the elements' crystals and molecules, whose runs had their own cutoff and k-meshes, with no correction. The electrons' responses are plain r²SCAN's. The spectrum is of independent electrons on a finer mesh, with the empty bands raised by HSE06's shift. Tauc's line is fitted where α is 30,000 to 200,000 per cm, and no gap is given where it ends well below the cells' lowest transitions. The index is at 633 nm, from ε∞ in a finite field, with that spectrum's dispersion.", "check_against_measurements": {"summary": "Against measurements on dense films and bulk glasses of oxides and oxynitrides, this method's mean error, and its root-mean-square error in a change, were: density 1% low and 5% (45 cases); Young's modulus 18% low and 21% (29 cases); index 1% high and 3% (34 cases); dielectric constant κ 3% low and 37% (76 cases); Tauc gap 13% low and 23% (31 cases, and 1 with no value). Over amorphous materials of all sorts, they were 1% high and 2% for 50 bond lengths, and 1% high and 13% for 53 coordination numbers. No formation energy or thermal conductivity was compared.", "properties": {"density": {"bar": "met", "least_change_taken_as_resolved": "12%"}, "Young's modulus": {"bar": "missed, with an error in a change of 21% (23% among films), against a bar of 11% and 64% for predicting no change", "least_change_taken_as_resolved": "26%"}, "refractive index": {"bar": "missed, with an error in a change of 4.1% among films, against a bar of 3.5% and 19% for predicting no change", "least_change_taken_as_resolved": "7%"}, "dielectric constant κ": {"bar": "missed, with an error in a change of 37% (45% among films), against a bar of 15% and 90% for predicting no change", "least_change_taken_as_resolved": "57%"}, "Tauc gap": {"bar": "missed, with an error in a change of 23%, against a bar of 9% and 39% for predicting no change", "least_change_taken_as_resolved": "26%"}, "mean bond length": {"bar": "missed, with an error in a change of 2.7% among films, against a bar of 2% and 22% for predicting no change", "least_change_taken_as_resolved": "4%"}, "mean coordination number": {"bar": "missed, with an error in a change of 13% (15% among films), against a bar of 10% and 69% for predicting no change", "least_change_taken_as_resolved": "17%"}}}, "density_g_per_cm3": {"mean": 5.211, "standard_error": 0.04, "cells": 6}, "youngs_modulus_gpa": {"mean": 154.673, "standard_error": 5.812, "cells": 6}, "refractive_index": {"mean": 1.802, "standard_error": 0.008, "cells": 4}, "static_dielectric_constant": {"mean": 10.788, "standard_error": 0.343, "cells": 4}, "tauc_gap_ev": {"mean": 5.864, "standard_error": 0.02, "cells": 4}, "mean_coordination": {"mean": 5.084, "standard_error": 0.036, "cells": 6}, "mean_bond_length_angstrom": {"mean": 1.901, "standard_error": 0.005, "cells": 6}, "formation_energy_ev_per_atom": {"mean": -3.356, "standard_error": 0.002, "cells": 6}, "reuss_lower_bound_on_youngs_modulus_gpa": 134.925, "neighbours": {"Al": {"O": {"number": 4.673, "median_distance_angstrom": 1.809}}, "Hf": {"O": {"number": 6.254, "median_distance_angstrom": 2.096}}, "O": {"Al": {"number": 2.122, "median_distance_angstrom": 1.809}, "Hf": {"number": 0.997, "median_distance_angstrom": 2.096}}}, "spectrum": {"note": "Near and below the gap it includes the defect states that so fast a quench leaves.", "photon_energy_ev": [4.9, 5.4, 5.9, 6.4, 6.9, 7.4, 7.9, 8.4, 8.9], "epsilon_2": [0.0, 0.003, 0.053, 0.206, 0.678, 1.312, 2.135, 2.603, 2.764]}, "notes_on_the_results": {"remarks": ["HSE06's highest filled and lowest empty levels at Γ, which may be a defect's, lie 5.59, 5.68, 5.40, 5.34 eV apart in the cells. It puts the six levels on each side of the gap 1.16 eV further apart, on average, than r²SCAN does.", "Tauc's line is fitted to the cells' mean r²SCAN spectrum of independent electrons, raised by that much, where α is 30,000 to 200,000 cm⁻¹. α first reaches 10,000 cm⁻¹ at 6.05 eV and 100,000 cm⁻¹ at 6.90 eV.", "The cells' own indices are 1.813, 1.797, 1.783, 1.816, and those cells' mean density is 5.183 g/cm³."]}, "run_times": ["melt and quench on the learned potential PET-MAD-S 1.6 (with VASP's single points, to correct its pressure), 6 runs (97 to 100 atoms): 5,153 to 7,030 s each on 4 vCPUs (AMD EPYC).", "r²SCAN+rVV10 relaxation in VASP, 6 runs (97 to 100 atoms): 212 to 394 s each on 16 vCPUs (AMD EPYC, Intel Xeon).", "r²SCAN response to a field in VASP, 4 runs (100 atoms): 633 to 952 s each on 16 vCPUs (AMD EPYC, Intel Xeon).", "r²SCAN+rVV10 force constants in VASP, 4 runs (100 atoms): 414 to 661 s each on 16 vCPUs (AMD EPYC, Intel Xeon).", "r²SCAN+rVV10 elastic constants in VASP, 6 runs (97 to 100 atoms): 595 to 1,311 s each on 16 vCPUs (AMD EPYC).", "HSE06 levels in VASP, 4 runs (100 atoms): 147 to 267 s each on 16 vCPUs (AMD EPYC, Intel Xeon).", "r²SCAN optical spectrum in VASP, 4 runs (100 atoms): 359 to 614 s each on 16 vCPUs (AMD EPYC, Intel Xeon)."]}